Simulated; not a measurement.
{"formula": "Y3RuO6", "space_group": "R-3", "property": "infrared spectrum", "method": {"name": "r²SCAN, from the harmonic vibrations at Γ and the Born charges, with those charges from Berry phases, and with the electronic permittivity in HSE06", "program": "dft", "known_error": "In our tests of r²SCAN on 200 measured infrared and Raman lines of 41 crystals, half of the frequencies were within 1.6% and nine in ten within 7%, soft ones worst, but no intensity was compared with a measurement; none of those tests was on a magnet."}, "notes": ["In our tests HSE06's electronic permittivity was 5% below the measured one in MnO, and 7 to 25% below PBEsol+U's in four oxides.", "By symmetry, the optical modes are 9Ag + 9Eg, seen in Raman spectra alone; and 10Au + 10Eu, seen in infrared spectra alone.", "Only a few kinds of bond are examined in naming a mode's motion, so it may also stretch others.", "The lines are at their harmonic, transverse frequencies. Stability away from Γ wasn't calculated. Intensities are areas, averaged over directions and for a mole of the formula as it's written. A relative one has the largest as 100, and is null where symmetry forbids the line. Brackets give the direction of the field that is absorbed. Only the main shares of the kinetic energy are given.", "The remaining notes are on the crystal's structure and ground state.", "r²SCAN can choose the wrong magnetic order, or give one to a crystal that really has none."], "caution": "The crystal's structure or ground state is in some doubt; see the notes after the results.", "values": {"infrared_active_lines": 20, "strongest_line_cm-1": 394, "its_intensity_km_per_mol": 2971, "total_intensity_km_per_mol": 8912, "highest_polar_longitudinal_frequency_cm-1": 662, "lines": [{"frequency_cm-1": 127, "symmetry": "Au (∥ c)", "relative_intensity": 0, "raman_active": false, "kinetic_energy": "Y 78%"}, {"frequency_cm-1": 133, "symmetry": "Ag", "relative_intensity": null, "raman_active": true, "kinetic_energy": "Y 94%"}, {"frequency_cm-1": 141, "symmetry": "Eu (⊥ c)", "relative_intensity": 0, "raman_active": false, "kinetic_energy": "Y 86%"}, {"frequency_cm-1": 157, "symmetry": "Eg", "relative_intensity": null, "raman_active": true, "kinetic_energy": "Y 89%"}, {"frequency_cm-1": 164, "symmetry": "Au (∥ c)", "relative_intensity": 4, "raman_active": false, "kinetic_energy": "Ru 56%, Y 31%"}, {"frequency_cm-1": 165, "symmetry": "Ag", "relative_intensity": null, "raman_active": true, "kinetic_energy": "Y 95%"}, {"frequency_cm-1": 173, "symmetry": "Eu (⊥ c)", "relative_intensity": 0, "raman_active": false, "kinetic_energy": "Y 47%, Ru 41%"}, {"frequency_cm-1": 188, "symmetry": "Eg", "relative_intensity": null, "raman_active": true, "kinetic_energy": "Y 95%"}, {"frequency_cm-1": 205, "symmetry": "Au (∥ c)", "relative_intensity": 10, "raman_active": false, "kinetic_energy": "Ru 62%, Y 30%"}, {"frequency_cm-1": 223, "symmetry": "Eg", "relative_intensity": null, "raman_active": true, "kinetic_energy": "O 55%, Y 45%"}, {"frequency_cm-1": 226, "symmetry": "Eu (⊥ c)", "relative_intensity": 26, "raman_active": false, "kinetic_energy": "Ru 45%, Y 32%, O 23%"}, {"frequency_cm-1": 232, "symmetry": "Ag", "relative_intensity": null, "raman_active": true, "kinetic_energy": "Y 90%"}, {"frequency_cm-1": 243, "symmetry": "Au (∥ c)", "relative_intensity": 2, "raman_active": false, "kinetic_energy": "Y 80%"}, {"frequency_cm-1": 250, "symmetry": "Eu (⊥ c)", "relative_intensity": 24, "raman_active": false, "kinetic_energy": "Y 50%, Ru 28%, O 22%"}, {"frequency_cm-1": 252, "symmetry": "Eg", "relative_intensity": null, "raman_active": true, "kinetic_energy": "O 59%, Y 41%"}, {"frequency_cm-1": 301, "symmetry": "Ag", "relative_intensity": null, "raman_active": true, "kinetic_energy": "O 92%"}, {"frequency_cm-1": 302, "symmetry": "Au (∥ c)", "relative_intensity": 17, "raman_active": false, "kinetic_energy": "O 80%"}, {"frequency_cm-1": 311, "symmetry": "Eg", "relative_intensity": null, "raman_active": true, "kinetic_energy": "O 78%, Y 22%"}, {"frequency_cm-1": 313, "symmetry": "Eu (⊥ c)", "relative_intensity": 0, "raman_active": false, "kinetic_energy": "O 74%"}, {"frequency_cm-1": 339, "symmetry": "Ag", "relative_intensity": null, "raman_active": true, "kinetic_energy": "O 97%"}, {"frequency_cm-1": 342, "symmetry": "Au (∥ c)", "relative_intensity": 0, "raman_active": false, "kinetic_energy": "O 90%"}, {"frequency_cm-1": 357, "symmetry": "Eu (⊥ c)", "relative_intensity": 8, "raman_active": false, "kinetic_energy": "O 85%"}, {"frequency_cm-1": 375, "symmetry": "Eg", "relative_intensity": null, "raman_active": true, "kinetic_energy": "O 98%"}, {"frequency_cm-1": 383, "symmetry": "Ag", "relative_intensity": null, "raman_active": true, "kinetic_energy": "O 96%"}, {"frequency_cm-1": 394, "symmetry": "Eu (⊥ c)", "relative_intensity": 100, "raman_active": false, "kinetic_energy": "O 76%, Ru 21%"}, {"frequency_cm-1": 397, "symmetry": "Au (∥ c)", "relative_intensity": 17, "raman_active": false, "kinetic_energy": "O 91%"}, {"frequency_cm-1": 413, "symmetry": "Ag", "relative_intensity": null, "raman_active": true, "kinetic_energy": "O 96%"}, {"frequency_cm-1": 471, "symmetry": "Eu (⊥ c)", "relative_intensity": 12, "raman_active": false, "kinetic_energy": "O 88%"}, {"frequency_cm-1": 474, "symmetry": "Au (∥ c)", "relative_intensity": 9, "raman_active": false, "kinetic_energy": "O 88%", "motion": "stretches Ru–O"}, {"frequency_cm-1": 475, "symmetry": "Eg", "relative_intensity": null, "raman_active": true, "kinetic_energy": "O 98%"}, {"frequency_cm-1": 489, "symmetry": "Au (∥ c)", "relative_intensity": 4, "raman_active": false, "kinetic_energy": "O 98%"}, {"frequency_cm-1": 496, "symmetry": "Eu (⊥ c)", "relative_intensity": 43, "raman_active": false, "kinetic_energy": "O 93%", "motion": "stretches Ru–O"}, {"frequency_cm-1": 504, "symmetry": "Eg", "relative_intensity": null, "raman_active": true, "kinetic_energy": "O 97%"}, {"frequency_cm-1": 547, "symmetry": "Au (∥ c)", "relative_intensity": 17, "raman_active": false, "kinetic_energy": "O 94%", "motion": "stretches Ru–O"}, {"frequency_cm-1": 561, "symmetry": "Eu (⊥ c)", "relative_intensity": 5, "raman_active": false, "kinetic_energy": "O 95%", "motion": "stretches Ru–O"}, {"frequency_cm-1": 605, "symmetry": "Ag", "relative_intensity": null, "raman_active": true, "kinetic_energy": "O 99%", "motion": "stretches Ru–O"}, {"frequency_cm-1": 606, "symmetry": "Eg", "relative_intensity": null, "raman_active": true, "kinetic_energy": "O 100%", "motion": "stretches Ru–O"}, {"frequency_cm-1": 658, "symmetry": "Ag", "relative_intensity": null, "raman_active": true, "kinetic_energy": "O 99%", "motion": "stretches Ru–O"}]}, "structure": {"cell": {"a": 9.752, "c": 9.482}, "sites": [["Y", "18f", 0.0478, 0.2676, 0.1671], ["Ru", "3a", 0, 0, 0], ["Ru", "3b", 0, 0, 0.5], ["O", "18f", 0.032, 0.209, 0.9034], ["O", "18f", 0.0433, 0.2003, 0.3961]], "relaxed_in": "r²SCAN", "starting_structure": "a calculated one from the Alexandria database"}, "ground_state": {"method": "r²SCAN", "program": "dft", "energy_above_hull_meV_per_atom": 61, "magnetic_order": "ferromagnetic", "kind_of_order_is_decided_in_this_method": false}, "notes_on_the_results": {"notes": ["The Born charges, as means over directions and each element's atoms, are 4.01 for Y, 2.25 for Ru and −2.38 for O. A line's dipole needn't follow from the mean Born charges, since their principal values run from −0.98 to 5.48 for Ru and from −3.70 to −1.46 for O.", "The remaining notes are on the crystal's structure and ground state.", "The magnetic order is undecided, since the lowest states are too close to rank with confidence.", "The gap depends on the order: in r²SCAN and on the same k-points, another state, with opposed spins and no net moment, has a gap that is 0.08 eV wider.", "Without a U, the gap in r²SCAN of a compound with moments on an open d shell can be several times too narrow.", "The ground state leaves out spin–orbit coupling, which is strong on Ru, and can change or remove the moments, and with them the order and any gap."]}, "run_times": {"this_property": ["r²SCAN finite-difference Γ-point phonons with their ground state (20 atoms, 160 k-points, spin-polarised): 9.9 min on 16 vCPUs (AMD EPYC).", "r²SCAN single point with Berry-phase polarisation, 21 runs (20 atoms, 6×6×6 k-mesh, spin-polarised): 16 to 81 s each on 16 vCPUs (AMD EPYC), summing to 22 min.", "HSE06 single point (20 atoms, 54 k-points, spin-polarised): 42 s on 16 vCPUs (AMD EPYC).", "HSE06 DFPT permittivity and Born charges with their ground state (20 atoms, 54 k-points, further k-points of its own for the field's response, spin-polarised): 6.7 min on 32 vCPUs (AMD EPYC).", "Together these used 12 vCPU-hours."]}}